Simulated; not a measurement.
{"formula": "GaAlSb2", "space_group": "R3m", "property": "point defect", "of": {"defect": "Mg on Ga's site"}, "method": {"name": "DD-RSH-CAM supercell at one k-point, with the atoms held where r²SCAN+rVV10 left them after a search in PBEsol, and corrected for its size", "program": "VASP 6.6.1, with our DFT code for the band gap and the permittivities, and pydefect 0.10.1 for the correction", "known_error": "Four deep acceptors' levels were 0.4 to 1.2 eV deeper than measured."}, "notes": ["Charges from +1 to −1 were calculated, in a supercell of 48 atoms whose images lie 11.5 Å apart. There, at one mean-value k-point, away from Γ, VASP relaxed six defect structures with PBEsol, and then, with r²SCAN+rVV10, the best at each charge that the defect held. A relaxation stops, often at its first step in the second functional, once it is predicted to gain under 4 meV more in the first or 8 meV in the second, and that gain is counted. One that runs out of steps may have up to 50 meV left. The size correction (after Kumagai and Oba) uses a static permittivity of 13.6 to 13.8 by axis.", "Only the nearest neighbours are listed, so longer bonds may be left out.", "A shallow level's depth isn't the hybrid's own, since the model takes its mass and permittivity from the study in r²SCAN.", "The remaining notes are on the crystal's structure and ground state.", "Without spin–orbit coupling, a narrow gap in r²SCAN+rVV10 of a compound of Sb, Te, Hg or Tl can be too wide as well as too narrow.", "With spin–orbit coupling a gap in r²SCAN+rVV10 is usually too narrow, so it needn't be nearer the real one than the gap without."], "caution": "Some of these results are doubtful; see the notes after them.", "values": {"host_band_gap_eV": 1.16, "stable_charges": [0, -1], "transition_levels": [{"charges": "0/-1", "above_valence_band_eV": 0.03, "below_conduction_band_eV": 1.13, "kind": "shallow acceptor"}]}, "structure": {"cell": {"a": 4.338, "c": 21.234}, "sites": [["Ga", "3a", 0, 0, 0], ["Al", "3a", 0, 0, 0.4997], ["Sb", "3a", 0, 0, 0.1246], ["Sb", "3a", 0, 0, 0.6253]], "relaxed_in": "r²SCAN+rVV10", "starting_structure": "a calculated one from the Materials Project"}, "ground_state": {"method": "r²SCAN+rVV10", "program": "our DFT code", "energy_above_hull_meV_per_atom": 3, "magnetic_order": "none"}, "notes_on_the_results": {"notes": ["VASP then ran DD-RSH-CAM on two of the defect's structures and on the perfect cell, with the atoms held. Those are the states that were stable in r²SCAN or might become so, and the hybrid hasn't tested any other charge. The valence-band top is the perfect cell's highest level, moved by r²SCAN's step from its k-point to the true top, and the gap of 1.2 eV is DD-RSH-CAM's by our DFT code. These values leave out spin–orbit coupling, which narrows the ground state's gap by 0.21 eV. DD-RSH-CAM's share of exact exchange falls from 100% at short range to 8% at long range, which is the inverse of the crystal's electronic permittivity, and is half way between at 0.4 Å.", "As the Fermi level rises through the gap, the defect's charge goes from 0 to −1. (0/−1) is shallow: no deeper state of its hole was found, and a hydrogen-like model with a calculated band mass of 0.35 free-electron masses binds it by roughly 0.025 eV. No positive state was found to be stable in the gap.", "Counting from the valence-band top, the study from r²SCAN+rVV10's energies, in HSE06's gap of 1.0 eV, has (0/−1) shallow, about 0.025 eV from the valence-band top by a hydrogen-like model.", "At a charge of −1, it has 4 Sb at 2.73 Å, where Ga had 4 Sb at 2.65 Å.", "In DD-RSH-CAM some of the charge is in a band at a charge of 0, so that state is left out.", "These further numbers aren't settled. A state at a charge of 0 isn't counted, since some of the charge is in a band. If it is counted, then by DD-RSH-CAM's own states, at 0 and −1, (0/−1) lies 0.21 eV above the valence-band top. The energy of so spread a hole depends on the cell. At its one k-point, the perfect crystal's highest filled level lies 0.11 eV below the valence-band top, and the hole gains up to 0.14 eV by exchange with itself."]}, "run_times": {"this_property": ["Our DFT code, r²SCAN DFPT permittivity and Born charges with their ground state (4 atoms, 392 k-points, further k-points of its own for the field's response): 36 s on 16 vCPUs (AMD EPYC).", "Our DFT code, RPA@r²SCAN dielectric matrix at one q-point with its ground state (4 atoms, 4 k-points, 1,035 empty bands, 150 eV screening cutoff): 5 s on 16 vCPUs (AMD EPYC).", "Our DFT code, DD-RSH-CAM single point (4 atoms, 108 k-points): 10 s on 16 vCPUs (AMD EPYC).", "Our DFT code, DD-RSH-CAM's screened stand-in single point with band energies (4 atoms, 108 k-points, bands at 1 k-point): 23 s on 16 vCPUs (Intel Xeon).", "Our DFT code, r²SCAN single point, 2 runs (4 atoms): 5 s (108 k-points) and 8 s (392 k-points) on 4 vCPUs (AMD EPYC).", "Our DFT code, r²SCAN single point with band energies, 4 runs (4 atoms, 196 k-points): from 6 s (bands at 4 k-points) to 12 s (bands at 98 k-points) on 4 vCPUs, summing to 32 s.", "Our DFT code, HSE06 single point with band energies (4 atoms, 108 k-points, bands at 1 k-point): 20 s on 16 vCPUs (AMD EPYC).", "Our DFT code, r²SCAN DFPT Γ-point phonons, permittivity and Born charges with their ground state (4 atoms, 392 k-points, further k-points of its own for the field's response): 2.6 min on 4 vCPUs (Intel Xeon 6975P-C).", "pydefect, finite-size charge corrections, 6 runs: 1 to 3 s each on 4 vCPUs, summing to 12 s.", "Its runs, timed or not, include those on the perfect crystal, and the semilocal search for the defect's structures."]}}